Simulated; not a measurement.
{"formula": "Ca2LaMg", "space_group": "P4mm", "property": "orbital make-up of the electronic states", "method": {"name": "r²SCAN, with Löwdin's projections of the states", "program": "our DFT code", "known_error": "In our tests on 61 crystals, our DFT code and VASP agreed within 0.05 eV on a centre and 1 point on a share nine times in ten, but another choice of orbitals often changes a share by 10 to 60% of itself, and typically moves a centre by 0.1 eV, or by 0.3 for an early metal's d and 0.7 for a metal's p."}, "notes": ["Our DFT code projects the states on free atoms' orbitals, made orthogonal by Löwdin's method, and our own script averages over energy, so counts and shares are approximate.", "A shell's centre is the mean energy of the middle 80% of its filled states, over all its element's atoms, and its marks are the means around their 10% and 90% points. Its count includes its share of the bonds, so a formally empty shell has one too.", "Energies are from the Fermi level, and states are counted down to −12 eV, or −17 for La 5d. A shell may have gaps between its marks, so its centre is a mean and needn't be a level. Weight in a distant band can pull a mark far out, and the centre too.", "Densities of states are of both spins, and are converged to about 5%, except beside narrow peaks and in dips. Those at the Fermi level are averaged over about 0.1 eV, so beside a steep edge they take in its tail.", "The rest of the states lies in shells that aren't named, such as most elements' outer s, or in no orbital, as between the atoms. Most metals' empty p shells aren't projected on, so their neighbours' counts and shares take in part of that weight.", "The empty d shell of Ca is projected on for the shares, and not for the counts.", "The d shells of Ca and La are wide enough to take in part of the neighbours' states, so their weight in the filled states and at the Fermi level can be too high.", "The f shell of La is empty in the free atom, so its count is mixed in from other states, and its weight in the filled states and at the Fermi level depends much on the projection.", "The remaining notes are on the crystal's structure and ground state.", "r²SCAN can give a metal moments that are too large, or that the real one lacks, and can choose the wrong order."], "structure": {"cell": {"a": 3.961, "c": 9.486}, "sites": [["Ca", "1a", 0, 0, 0], ["Ca", "1b", 0.5, 0.5, 0.2985], ["La", "1a", 0, 0, 0.5823], ["Mg", "1b", 0.5, 0.5, 0.7911]], "relaxed_in": "r²SCAN", "starting_structure": "a calculated one from the Alexandria database"}, "values": {"filled_shells": {"La 5d": {"electrons_per_atom": 2.8, "centre_eV": -0.92, "lower_mark_eV": -2.3, "upper_mark_eV": -0.2}, "La 4f": {"electrons_per_atom": 0.1, "centre_eV": -0.56, "lower_mark_eV": -1.5, "upper_mark_eV": -0.1}}, "states_at_the_fermi_level_per_eV_per_atom": 0.81, "mean_states_per_eV_per_atom_in_ranges_from_the_fermi_level": {"−1.5 to 0 eV": 0.87, "−0.3 to 0 eV": 0.79, "0 to 0.3 eV": 0.99, "0 to 1.5 eV": 1.35}, "shares_at_the_fermi_level_percent": {"La 5d": 39, "Ca 3d": 32, "La 4f": 3, "the rest": 26}, "states_at_the_fermi_level_per_eV_per_atom_of_its_element": {"Ca 3d": 0.52, "La 5d": 1.25, "La 4f": 0.11}}, "ground_state": {"method": "r²SCAN", "program": "our DFT code", "energy_above_hull_meV_per_atom": 42, "magnetic_order": "ferromagnetic"}, "notes_on_the_results": {"notes": ["Within 1.5 eV of the Fermi level the density of states, per eV and atom and averaged over about 0.1 eV, is highest (2.39) at +1.45 eV. Within 1.5 eV of the Fermi level it is lowest (0.54) at the lower end of that range."]}, "run_times": {"this_property": ["Our DFT code, r²SCAN single point with density of states, 2 runs (4 atoms, 324 k-points, 2,023-point k-mesh for the density of states, spin-polarised): 22 to 28 s each on 16 vCPUs (AMD EPYC).", "Of these, the runs added for the analysis of the shells (methods run: r²SCAN) used 5.9 vCPU-minutes.", "Of these, the runs added for the analysis of the Fermi level (methods run: r²SCAN) used 7.5 vCPU-minutes.", "A calculation may also rest on runs that weren't added for it."]}}